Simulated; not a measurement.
{"formula": "Rb2KMg2Cl7", "space_group": "I4/mmm", "property": "spin–orbit splittings at the band edges", "method": {"name": "r²SCAN with spin–orbit coupling", "program": "dft", "known_error": "In our tests on 11 semiconductors with no atom heavier than tellurium, r²SCAN's split-off energies were typically 5% under the measured ones (in Carrier and Wei, arXiv:cond-mat/0403409), while its gaps are usually too narrow, and its spin splittings have had only one test against measurement (Sakano et al., arXiv:1205.3005)."}, "notes": ["The bands, and so the gap, were made self-consistent with spin–orbit coupling, with no atom moved.", "The crystal has an inversion, which with time reversal keeps every level twofold, so no band's spins are split.", "Coordinates of k are in the reciprocal axes of the conventional cell.", "The remaining notes are on the crystal's structure and ground state.", "The gap of a halide in r²SCAN+rVV10 is typically 25 to 35% too narrow, by our tests."], "structure": {"cell": {"a": 4.947, "c": 25.855}, "sites": [["Rb", "4e", 0, 0, 0.1821], ["K", "2a", 0, 0, 0], ["Mg", "4e", 0, 0, 0.403], ["Cl", "2b", 0, 0, 0.5], ["Cl", "4e", 0, 0, 0.3075], ["Cl", "8g", 0, 0.5, 0.0931]], "relaxed_in": "r²SCAN+rVV10", "starting_structure": "a calculated one from the Alexandria database"}, "values": {"r²SCAN_gap_without_the_coupling_eV": 5.61, "r²SCAN_gap_with_the_coupling_eV": 5.6, "valence_top_at": "zone-boundary point k = (0.5, 0.5, 0)", "conduction_bottom_at": "Γ", "valence_spin_splitting_meV": 0, "valence_spin_splitting_coefficient_α_eV_Å": 0, "conduction_spin_splitting_meV": 0, "conduction_spin_splitting_coefficient_α_eV_Å": 0}, "ground_state": {"method": "r²SCAN+rVV10", "program": "dft", "energy_above_hull_meV_per_atom": 10, "magnetic_order": "none"}, "notes_on_the_results": {"notes": ["Without the coupling, neither edge is a threefold level that lies clear of the other bands, so no split-off energy is given."]}, "run_times": {"this_property": ["r²SCAN single point, 2 runs (12 atoms): 6 s (49 k-points) and 6 s (128 k-points) on 4 vCPUs (AMD EPYC).", "r²SCAN single point with band energies, 2 runs (12 atoms, 49 k-points): 7 s (bands at 24 k-points) and 18 s (bands at 49 k-points) on 4 vCPUs.", "r²SCAN+SOC single point with band energies (12 atoms, 49 k-points, with a search for the band edges over many further k-points): 16 s on 16 vCPUs (Intel Xeon).", "Together these used 6.7 vCPU-minutes."]}}